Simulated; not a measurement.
{"formula": "GaVO4", "space_group": "Cmcm", "property": "core-level shift in X-ray photoemission", "of": {"line": "O 1s", "reference": "IrO₂, in space group 136"}, "method": {"name": "r²SCAN without spin–orbit coupling, with a core electron taken out of one atom in a supercell of 96 atoms, and the valence electrons relaxed (ΔSCF). Our own script subtracts the reference crystal's result", "program": "VASP 6.6.1, with our DFT code and pydefect 0.10.1 for a charged supercell's images", "known_error": "In our tests on 16 lines of oxides with a gap, 11 shifts were 0.4 to 1.5 eV above the measured ones, by 1.1 on average, and the others, which were Ti's and those of the narrow-gap Bi₂O₂Se, were up to 0.8 below them."}, "notes": ["The hole leaves the supercell charged. The screening part includes a correction of +0.49 eV for its periodic images, with the electrons' permittivity of 4.0 to 4.4 that our DFT code gives in r²SCAN.", "Counted from the valence band's top, as the known error's measurements of such crystals are too, a shift tells as much of that top as of the atom's charge. Counted from the Fermi level, as most spectra are, the line would lie higher by up to that top's real distance from the conduction band. The top is r²SCAN's, whose error differs between kinds of state, so a small shift between two crystals with unlike tops may be the functional's.", "The sites of O are numbered as the structure lists them, and a value without a site is the mean over its atoms.", "A positive shift is a higher binding energy than the reference's. The initial-state part is from the level's depth in the ground state, and the screening part is positive where the hole is screened less well than in the reference. Satellites, vibrations and surfaces are left out.", "The level's depth is from the crystal's own cell, and the screening part from two runs of the supercell with the same settings, with the hole and without. There the hole's atom is a species of its own, and the others may have softer PAW files.", "The reference was calculated at its measured structure.", "The remaining notes are on the crystal's structure and ground state.", "In our tests on thirteen oxides of pentavalent V, the gap in r²SCAN was from 13% narrower than the measured one to 30% wider, and more often wider."], "structure": {"cell": {"a": 5.576, "b": 8.194, "c": 6.017}, "sites": [["Ga", "4a", 0, 0, 0], ["V", "4c", 0, 0.3579, 0.25], ["O", "8f", 0, 0.238, 0.0297], ["O", "8g", 0.2338, 0.9794, 0.25]], "relaxed_in": "r²SCAN", "starting_structure": "a calculated one from the Alexandria database"}, "values": {"binding_energy_from_the_valence_band_top_eV": 528.18, "binding_energy_shift_eV": -1.82, "initial_state_part_eV": -3.16, "screening_part_eV": 1.34, "binding_energy_from_the_valence_band_top_by_site_eV": {"O1": 528.13, "O2": 528.23}, "binding_energy_shift_by_site_eV": {"O1": -1.87, "O2": -1.77}, "initial_state_part_by_site_eV": {"O1": -3.14, "O2": -3.18}, "screening_part_by_site_eV": {"O1": 1.27, "O2": 1.41}, "counted_from": "the valence band's top", "reference_counted_from": "the Fermi level"}, "ground_state": {"method": "r²SCAN", "program": "our DFT code", "energy_above_hull_meV_per_atom": 0, "magnetic_order": "none"}, "run_times": {"this_property": ["Our DFT code, r²SCAN DFPT permittivity and Born charges with their ground state (12 atoms, 60 k-points, further k-points of its own for the field's response): 5 s on 16 vCPUs (AMD EPYC).", "pydefect, image-charge correction: 2 s on 4 vCPUs (Intel Xeon).", "Its runs, timed or not, include those on its reference."]}}